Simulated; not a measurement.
{"formula": "C8H8N4O2S", "space_group": "Cc", "property": "electric field gradients and quadrupole couplings", "method": {"name": "r²SCAN+rVV10", "program": "dft", "known_error": "In our tests on 74 crystals, 83 quadrupole couplings of various elements lay typically 10% from the measured ones, and within 25% four times in five, though small ones can be far off."}, "notes": ["The gradients are for atoms at rest. Vzz is the tensor's principal value of largest size. A coupling is the size of eQVzz/h, for the isotope's tabulated quadrupole moment Q (Stone, IAEA, INDC(NDS)-0833, 2021). A site's number counts its element's sites in the structure's order.", "Our tests had no ²H, and no ¹⁴N in a molecule. Where water or a CH₃, NH₃ or NH₄ group turns, a measured coupling is an average, and can be far smaller.", "The remaining notes are on the crystal's structure and ground state.", "In a crystal of molecules, the gap in r²SCAN+rVV10 was typically 35 to 45% narrower than by G₀W₀ in our tests."], "caution": "Some of these results are doubtful; see the notes after them.", "structure": {"cell": {"a": 22.81, "b": 4.97, "c": 8.725, "beta": 111.26}, "sites": [["C", "4a", 0, 0.0343, 0], ["C", "4a", 0.0067, 0.4228, 0.176], ["C", "4a", 0.061, 0.0835, 1.0081], ["C", "4a", 0.0679, 0.4667, 0.1843], ["C", "4a", 0.0948, 0.299, 0.0999], ["C", "4a", 0.2819, 0.2059, 0.4208], ["C", "4a", 0.3424, 0.2138, 0.3954], ["C", "4a", 0.4735, 0.294, 0.5833], ["H", "4a", 0.0826, 0.0491, 0.4451], ["H", "4a", 0.0948, 0.3685, 0.7576], ["H", "4a", 0.1422, 0.3368, 0.105], ["H", "4a", 0.2613, 0.2199, 0.942], ["H", "4a", 0.3414, 0.3409, 0.2926], ["H", "4a", 0.3595, 0.0136, 0.3833], ["H", "4a", 0.4735, 0.3636, 0.9333], ["H", "4a", 0.485, 0.0517, 0.2403], ["O", "4a", 0.3889, 0.2279, 0.7171], ["O", "4a", 0.3875, 0.3469, 0.0672], ["N", "4a", 0.2034, 0.0632, 0.4844], ["N", "4a", 0.2024, 0.3229, 0.481], ["N", "4a", 0.2504, 0.4186, 0.4412], ["N", "4a", 0.2531, 0.0137, 0.9477], ["S", "4a", 0.3977, 0.3653, 0.5807]], "relaxed_in": "r²SCAN+rVV10", "starting_structure": "a measured one from the Crystallography Open Database"}, "values": {"sites": {"C1": {"Vzz_1e21_V_per_m2": 3.36, "asymmetry": 0.28}, "C2": {"Vzz_1e21_V_per_m2": 3.24, "asymmetry": 0.27}, "C3": {"Vzz_1e21_V_per_m2": 3.14, "asymmetry": 0.08}, "C4": {"Vzz_1e21_V_per_m2": 3.14, "asymmetry": 0.09}, "C5": {"Vzz_1e21_V_per_m2": 3.78, "asymmetry": 0.05}, "C6": {"Vzz_1e21_V_per_m2": -1.86, "asymmetry": 0.5}, "C7": {"Vzz_1e21_V_per_m2": 2.23, "asymmetry": 0.97}, "C8": {"Vzz_1e21_V_per_m2": -2.25, "asymmetry": 0.3}, "H1": {"Vzz_1e21_V_per_m2": 2.83, "asymmetry": 0.05, "isotope": "2H", "quadrupole_coupling_size_MHz": 0.196, "highest_NQR_line_MHz": 0.149}, "H2": {"Vzz_1e21_V_per_m2": 2.87, "asymmetry": 0.06, "isotope": "2H", "quadrupole_coupling_size_MHz": 0.198, "highest_NQR_line_MHz": 0.152}, "H3": {"Vzz_1e21_V_per_m2": 2.82, "asymmetry": 0.05, "isotope": "2H", "quadrupole_coupling_size_MHz": 0.195, "highest_NQR_line_MHz": 0.148}, "H4": {"Vzz_1e21_V_per_m2": 2.28, "asymmetry": 0.17, "isotope": "2H", "quadrupole_coupling_size_MHz": 0.158, "highest_NQR_line_MHz": 0.125}, "H5": {"Vzz_1e21_V_per_m2": 2.68, "asymmetry": 0.05, "isotope": "2H", "quadrupole_coupling_size_MHz": 0.185, "highest_NQR_line_MHz": 0.141}, "H6": {"Vzz_1e21_V_per_m2": 2.62, "asymmetry": 0.07, "isotope": "2H", "quadrupole_coupling_size_MHz": 0.181, "highest_NQR_line_MHz": 0.139}, "H7": {"Vzz_1e21_V_per_m2": 2.8, "asymmetry": 0.06, "isotope": "2H", "quadrupole_coupling_size_MHz": 0.193, "highest_NQR_line_MHz": 0.148}, "H8": {"Vzz_1e21_V_per_m2": 2.83, "asymmetry": 0.05, "isotope": "2H", "quadrupole_coupling_size_MHz": 0.196, "highest_NQR_line_MHz": 0.15}, "O1": {"Vzz_1e21_V_per_m2": 12.1, "asymmetry": 0.11, "isotope": "17O", "quadrupole_coupling_size_MHz": 7.49, "highest_NQR_line_MHz": 2.24}, "O2": {"Vzz_1e21_V_per_m2": 12.0, "asymmetry": 0.09, "isotope": "17O", "quadrupole_coupling_size_MHz": 7.43, "highest_NQR_line_MHz": 2.22}, "N1": {"Vzz_1e21_V_per_m2": -9.27, "asymmetry": 0.58, "Vzz_axis": "at 46° to its shortest bond (to N)", "isotope": "14N", "quadrupole_coupling_size_MHz": 4.58, "highest_NQR_line_MHz": 4.1}, "N2": {"Vzz_1e21_V_per_m2": -9.82, "asymmetry": 0.36, "Vzz_axis": "at 53° to its shortest bond (to N)", "isotope": "14N", "quadrupole_coupling_size_MHz": 4.85, "highest_NQR_line_MHz": 4.08}, "N3": {"Vzz_1e21_V_per_m2": -7.81, "asymmetry": 0.54, "Vzz_axis": "at 42° to its shortest bond (to C)", "isotope": "14N", "quadrupole_coupling_size_MHz": 3.86, "highest_NQR_line_MHz": 3.42}, "N4": {"Vzz_1e21_V_per_m2": 4.77, "asymmetry": 0.63, "Vzz_axis": "at 81° to the line to its nearest atom, an H", "isotope": "14N", "quadrupole_coupling_size_MHz": 2.36, "highest_NQR_line_MHz": 2.14}, "S": {"Vzz_1e21_V_per_m2": -1.59, "asymmetry": 0.15, "isotope": "33S", "quadrupole_coupling_size_MHz": 2.67, "highest_NQR_line_MHz": 1.34}}}, "ground_state": {"method": "r²SCAN+rVV10", "program": "dft", "energy_above_hull_meV_per_atom": 304, "magnetic_order": "none"}, "notes_on_the_results": {"notes": ["By Löwdin's projections, N1's p orbital along the axis of Vzz holds 1.48 electrons, and the two across it 1.05 each on average; N2's p orbital along the axis of Vzz holds 1.49 electrons, and the two across it 1.04 each on average; N3's p orbital along the axis of Vzz holds 1.51 electrons, and the two across it 1.14 each on average. These counts move charge from anions to cations, so they compare only between sites with like neighbours, and to about 0.03 electron. In our tests such counts followed large changes of a gradient, but not always those of about 10%.", "Where the asymmetry is near 1, Vzz's sign and axis say little.", "The remaining notes are on the crystal's structure and ground state.", "Its volume ends 9% smaller than in the measured structure from which it began. The calculation leaves out thermal and zero-point expansion."]}, "run_times": {"this_property": ["r²SCAN+rVV10 single point with electric field gradients (46 atoms, 96 k-points): 27 s on 16 vCPUs (Intel Xeon).", "r²SCAN+rVV10 single point (46 atoms, 96 k-points): 35 s on 16 vCPUs (AMD EPYC).", "Together these used 17 vCPU-minutes."]}}